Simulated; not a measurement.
{"formula": "BaSr5Po6", "space_group": "C2/m", "property": "orbital make-up of the electronic states", "method": {"name": "r²SCAN+rVV10, with Löwdin's projections of the states", "program": "our DFT code", "known_error": "In our tests on 61 crystals, our DFT code and VASP agreed within 0.05 eV on a centre and 1 point on a share nine times in ten, but another choice of orbitals often changes a share by 10 to 60% of itself, and typically moves a centre by 0.1 eV, or by 0.3 for an early metal's d and 0.7 for a metal's p."}, "notes": ["Our DFT code projects the states on free atoms' orbitals, made orthogonal by Löwdin's method, and our own script averages over energy, so counts and shares are approximate.", "A shell's centre is the mean energy of the middle 80% of its filled states, over all its element's atoms, and its marks are the means around their 10% and 90% points. Its count includes its share of the bonds, so a formally empty shell has one too.", "Energies are from the valence-band top, and states are counted down to −17 eV. A shell may have gaps between its marks, so its centre is a mean and needn't be a level. Weight in a distant band can pull a mark far out, and the centre too.", "The shares of the highest filled and the lowest empty state are means over any states that are degenerate with them. Those within 0.3 eV can differ, since a flatter band nearby can outweigh that state.", "The rest of the states lies in shells that aren't named, such as most elements' outer s, or in no orbital, as between the atoms. Most metals' empty p shells aren't projected on, so their neighbours' counts and shares take in part of that weight.", "The empty d shells of Ba and Sr are projected on for the shares, and not for the counts.", "The d shells of Ba and Sr are wide enough to take in part of the neighbours' states, so their weight in the filled states can be too high.", "These states are calculated without spin–orbit coupling, which would split Ba 5p and Po 6p.", "The remaining notes are on the crystal's structure and ground state.", "Nearly all the compounds of Po from which the hull is built are copies of like elements' compounds, so a missing competing phase is likelier than usual.", "Without spin–orbit coupling, the gap in r²SCAN+rVV10 of a compound of Pb, Bi or Po can be far wider than the real one, as it is in PbTe and Bi₂Te₃.", "With spin–orbit coupling a gap in r²SCAN+rVV10 is usually too narrow, so it needn't be nearer the real one than the gap without."], "values": {"filled_shells": {"Ba 5p": {"electrons_per_atom": 6.0, "centre_eV": -12.96, "lower_mark_eV": -13.1, "upper_mark_eV": -11.9}, "Po 6p": {"electrons_per_atom": 5.4, "centre_eV": -1.32, "lower_mark_eV": -2.3, "upper_mark_eV": -0.7}}, "shares_within_0.3_eV_of_the_valence_band_top_percent": {"Po 6p": 92, "Sr 4d": 5, "Ba 5d": 1, "the rest": 1}, "shares_within_0.3_eV_of_the_conduction_band_bottom_percent": {"Sr 4d": 73, "Ba 5d": 21, "Po 6p": 3, "the rest": 3}, "shares_of_the_highest_filled_state_percent": {"Po 6p": 98, "the rest": 1}, "shares_of_the_lowest_empty_state_percent": {"Sr 4d": 76, "Ba 5d": 22, "the rest": 2}}, "structure": {"cell": {"a": 8.415, "b": 14.575, "c": 8.414, "beta": 109.49}, "sites": [["Ba", "2a", 0, 0, 0], ["Sr", "2d", 0, 0.5, 0.5], ["Sr", "4g", 0, 0.3327, 0], ["Sr", "4h", 0, 0.1649, 0.5], ["Po", "4i", 0.2562, 0, 0.7464], ["Po", "8j", 0.2447, 0.3298, 0.7455]], "relaxed_in": "r²SCAN+rVV10", "starting_structure": "a guess, made by putting other elements into another crystal's structure, with its cell estimated from like compounds, by learned potentials and a fit to DFT's volumes"}, "ground_state": {"method": "r²SCAN+rVV10", "program": "our DFT code", "energy_above_hull_meV_per_atom": 6, "magnetic_order": "none"}, "notes_on_the_results": {"notes": ["The highest energy at which Ba 5p holds most of the states is −12.99 eV, and the next band begins 0.90 eV above that."]}, "run_times": {"this_property": ["Our DFT code, r²SCAN+rVV10 single point with density of states, 2 runs (12 atoms, 4×4×4 k-mesh, 448-point k-mesh for the density of states): 72 to 80 s each on 16 vCPUs (Intel Xeon).", "Of these, the runs added for the analysis of the shells (methods run: r²SCAN+rVV10) used 21 vCPU-minutes.", "Of these, the runs added for the analysis of the band edges (methods run: r²SCAN+rVV10) used 19 vCPU-minutes.", "A calculation may also rest on runs that weren't added for it."]}}